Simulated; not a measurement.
{"formula": "ZnBeS2", "space_group": "Pmn2_1", "property": "band gap under pressure", "method": {"name": "r²SCAN, from cells of slightly less and more volume with the shape and atoms relaxed, at 0 K", "program": "dft", "known_error": "In our tests of r²SCAN on nine mostly stiff crystals without moments, the gap's dE/d ln V was on average 1.0 eV from the measured one and its dE/dP 7 meV per GPa, though a soft crystal's error per GPa can be many times that."}, "notes": ["The remaining notes are on the crystal's structure and ground state.", "The gap in r²SCAN is typically 20 to 30% too narrow, by our tests."], "values": {"gap_slope_with_pressure_meV_per_GPa": -34.0, "gap_slope_with_log_volume_eV": 2.93, "least_direct_gap_slope_with_log_volume_eV": 2.75, "hydrostatic_bulk_modulus_GPa": 86.3}, "structure": {"cell": {"a": 3.614, "b": 7.277, "c": 5.126}, "sites": [["Zn", "2a", 0, 0.1368, 0], ["Be", "2a", 0, 0.6152, 0.0033], ["S", "2a", 0, 0.393, 0.2715], ["S", "2a", 0, 0.859, 0.2216]], "relaxed_in": "r²SCAN", "starting_structure": "a calculated one from the Alexandria database"}, "ground_state": {"method": "r²SCAN", "program": "dft", "energy_above_hull_meV_per_atom": 25, "band_gap_eV": 3.3, "magnetic_order": "none"}, "notes_on_the_results": {"notes": ["With 2% less and more volume (steps of 0.02 in ln V), and the shape and atoms relaxed, the pressure changes by +1.80 and −1.66 GPa, which is a bulk modulus of 86.3 GPa. Each 1% of volume changes a by 0.37%, b by 0.31% and c by 0.32%.", "The r²SCAN gap changes by −59 meV when squeezed and by +58 meV when stretched, so dE/d ln V is 2.93 eV and dE/dP is −34.0 meV per GPa.", "The least direct gap changes by −56 meV when squeezed and by +54 meV when stretched, so its dE/d ln V is 2.75 eV and its dE/dP is −31.8 meV per GPa."]}, "run_times": {"this_property": ["r²SCAN relaxation in a fixed cell, 6 runs (8 atoms, 280 k-points): from 4 s (1 step) to 9 s (4 steps) on 16 vCPUs, summing to 40 s.", "r²SCAN single point with band energies, 3 runs (8 atoms, 80 k-points): from 6 s (bands at 52 k-points) to 7 s (bands at 63 k-points) on 4 vCPUs (Intel Xeon), summing to 20 s.", "Together these used 12 vCPU-minutes."]}}